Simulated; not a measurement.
{"formula": "YAu7Ga5", "space_group": "Imm2", "property": "optical response and colour of a metal", "method": {"name": "r²SCAN", "program": "dft", "known_error": "In our tests on 21 metals, its reflectance near 633 nm missed the measured one by 4 percentage points in the median, but by 19 to 28 in copper, TiN and AuAl₂, and in an earlier test by 38 in VN."}, "notes": ["The spectrum is that of independent particles, without local fields or spin–orbit coupling. The free electrons' damping isn't calculated, but taken as 0.1 eV. The transitions between bands are smeared by 0.1 eV, and their lifetimes, which would smooth peaks and dips, are left out.", "A reflectance is a flat surface's at normal incidence, and the colour is that of its mirror reflection in daylight. They and ε are means over polarisations. The film is free-standing and has that mean ε, and the sunlight is AM1.5G. The sphere is far smaller than the wavelength, and a value for a range is a mean over photon energy.", "r²SCAN puts the filled d bands of Au too high, so any transitions from them begin too low, in a true metal by some tenths of an eV.", "The lowest plasmon is taken as the first energy at which ε₁ rises through zero with an ε₂ under 2, or under 5 if that zero is sharp. The strongest peak of energy loss can lie far higher. Over 8 eV ε₁ often grazes zero, so the plasmon can be many eV wide, and another zero could have counted. Its energy hasn't been tested against measurement."], "values": {"unscreened_plasma_energy_of_free_electrons_eV": 4.23, "least_unscreened_plasma_energy_over_polarisations_eV": 3.67, "polarisation_of_plasmon_and_onset": "along a", "lowest_plasmon_eV": 11.99, "interband_onset_eV": null, "reflectance_percent": {"450 nm": 67, "550 nm": 72, "633 nm": 75, "650 nm": 75}, "permittivity_at_633_nm": {"ε1": -20, "ε2": 22}, "interband_ε2": {"0.5 eV": 158, "0.75 eV": 97, "1 eV": 72, "1.25 eV": 52, "1.5 eV": 40, "2 eV": 21, "3 eV": 10, "5 eV": 5.6}, "plasmonic_quality_−ε1/ε2_at_633_nm": 0.9, "colour_CIELAB": {"L*": 88, "a*": 0, "b*": 4, "C*": 4}, "sunlight_absorbed_by_an_opaque_piece_percent": 26, "daylight_through_a_10_nm_film_percent": 20, "width_of_hyperbolic_range_eV": 0.0, "absorption_of_a_small_sphere_in_water_um2_per_um3": {"400 to 700 nm": 14, "700 to 1350 nm": 2.6}, "mean_interband_ε2_from_800_to_2500_nm": 77}, "structure": {"cell": {"a": 5.508, "b": 9.36, "c": 9.024}, "sites": [["Y", "2a", 0, 0, 0], ["Au", "2a", 0, 0, 0.3194], ["Au", "2a", 0, 0, 0.6729], ["Au", "2b", 0, 0.5, 0.2741], ["Au", "4d", 0, 0.3141, 0.5249], ["Au", "4d", 0, 0.3297, -0.002], ["Ga", "2b", 0, 0.5, 0.755], ["Ga", "8e", 0.2432, 0.2557, 0.2614]], "relaxed_in": "r²SCAN", "starting_structure": "a calculated one from the Alexandria database"}, "ground_state": {"method": "r²SCAN", "program": "dft", "energy_above_hull_meV_per_atom": 97, "magnetic_order": "none"}, "notes_on_the_results": {"notes": ["The free electrons' plasma energy is 4.23 eV (5.1 along a, 3.7 along b and 3.7 along c). The plasmon is given for light polarised along a, where the crystal conducts best. With the transitions between bands, the lowest plasmon lies at 11.99 eV, where that polarisation's ε₁ rises through zero and ε₂, with the free electrons' part, is 1.6.", "For light polarised along a, the ε₂ of the transitions between bands is already over 1 at 0.3 eV, the lowest energy that is looked at, so no onset is given. A clear window, in which it stays under 1 just above the plasmon, is looked for only where the plasmon lies under 5 eV.", "At 633 nm, depending on the polarisation, it reflects 77% along a, 77% along b and 69% along c, a contrast of 8 points.", "The absorption of a small sphere of it in water has no strong, clear peak between 0.5 and 5 eV, but rises to 93 μm² per μm³ by 5 eV. The sphere's plasmon needs ε₁ near −3.5 and a small ε₂.", "From 0.3 eV, the lowest energy that is looked at, to 0.59 eV, ε₁ is negative for one polarisation and positive for another. But to count as hyperbolic it has to be larger in size than ε₂ in both, and no such range is 0.05 eV wide. Within that stretch it comes nearest at 0.40 eV, where ε is −68 + 220i along a, 35 + 149i along b and −6.0 + 201i along c."]}, "run_times": {"this_property": ["r²SCAN single point with independent-particle optics (13 atoms, 256 k-points, 128-point k-mesh for the optics, 181 bands, k·p interpolation between the k-points): 3.9 min on 4 vCPUs (Intel Xeon)."]}}